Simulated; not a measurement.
{"formula": "RuAsS", "space_group": "P2_1/c", "property": "Seebeck coefficient against doping and temperature", "of": {"carriers": "holes"}, "method": {"name": "Boltzmann equation at a constant relaxation time, on r²SCAN's bands with spin–orbit coupling", "program": "The DFT code and BoltzTraP2 26.3.1", "known_error": "In our only tests with gaps over 1 eV in r²SCAN, on three oxides and TiCoSb, whose gaps reach 2.2 eV, it fell short of all 14 measured coefficients, typically by a third."}, "notes": ["BoltzTraP2 interpolated the bands from 484 k-points that symmetry leaves distinct, and misses further points near the edges by about 1 meV.", "Each mass is that of one parabolic band with as many holes and the same conductivity or Seebeck coefficient. Those are of the holes alone, and count the undoped crystal's own among them.", "The values without an axis are for grains of all orientations side by side. In so low a symmetry the axes are the conductivity's principal ones, which are found anew at each doping and temperature.", "While one sign of carrier conducts, the coefficient depends on how the relaxation time changes with energy, and not on its length. The second set of values has scattering in proportion to the density of states, which in doped crystals missed measurements by more, nearly always falling short, and sometimes had the wrong sign.", "Doping only moves the Fermi level in the static crystal's bands, which is crude at 10²¹ per cm³. Phonon drag and polarons are left out, and whether the crystal can be so doped or so heated isn't calculated."], "caution": "Some of these results are doubtful; see the notes after them.", "values": {"net_doping_per_cm3": [1e+18, 1e+19, 1e+20, 1e+21], "seebeck_coefficient_microvolt_per_K": {"300 K": [674, 477, 288, 128], "600 K": [772, 574, 377, 186], "900 K": [314, 592, 415, 219]}, "seebeck_coefficient_with_scattering_by_density_of_states_microvolt_per_K": {"300 K": [556, 360, 180, 69], "600 K": [688, 493, 299, 131], "900 K": [1, 511, 361, 176]}, "seebeck_coefficient_by_axis_microvolt_per_K": {"best conducting": {"300 K": [652, 455, 266, 141], "600 K": [791, 593, 395, 200], "900 K": [566, 617, 428, 230]}, "second": {"300 K": [707, 509, 316, 110], "600 K": [751, 554, 357, 170], "900 K": [130, 566, 400, 206]}, "third": {"300 K": [664, 467, 280, 130], "600 K": [765, 569, 372, 181], "900 K": [185, 574, 410, 214]}}, "conductivity_over_relaxation_time_1e18_per_ohm_m_s": {"300 K": [0.022, 0.22, 2.2, 20], "600 K": [0.018, 0.18, 1.8, 16], "900 K": [0.038, 0.15, 1.4, 14]}, "conductivity_over_relaxation_time_by_axis_1e18_per_ohm_m_s": {"best conducting": {"300 K": [0.028, 0.28, 2.7, 26], "600 K": [0.024, 0.24, 2.4, 23], "900 K": [0.045, 0.21, 2.1, 20]}, "second": {"300 K": [0.024, 0.24, 2.5, 21], "600 K": [0.019, 0.19, 1.9, 16], "900 K": [0.043, 0.15, 1.4, 13]}, "third": {"300 K": [0.014, 0.14, 1.4, 12], "600 K": [0.011, 0.11, 1.1, 9.8], "900 K": [0.026, 0.089, 0.85, 7.9]}}, "undoped_seebeck_coefficient_microvolt_per_K": {"600 K": 109, "900 K": 70}, "undoped_seebeck_coefficient_with_scattering_by_density_of_states_microvolt_per_K": {"600 K": -380, "900 K": -221}, "undoped_seebeck_coefficient_by_axis_microvolt_per_K": {"best conducting": {"600 K": -183, "900 K": -142}, "second": {"600 K": 587, "900 K": 418}, "third": {"600 K": 13, "900 K": -51}}, "undoped_conductivity_over_relaxation_time_1e18_per_ohm_m_s": {"600 K": 0.00071, "900 K": 0.034}, "undoped_conductivity_over_relaxation_time_by_axis_1e18_per_ohm_m_s": {"best conducting": {"600 K": 0.00093, "900 K": 0.043}, "second": {"600 K": 0.00067, "900 K": 0.035}, "third": {"600 K": 0.00054, "900 K": 0.026}}, "undoped_carriers_of_each_sign_per_cm3": {"600 K": 2.1e+16, "900 K": 1.3e+18}, "fermi_level_below_the_valence_band_top_eV": {"300 K": [-0.12, -0.06, 0.0, 0.09], "600 K": [-0.33, -0.21, -0.09, 0.05], "900 K": [-0.5, -0.37, -0.19, 0.0]}, "conductivity_mass_in_electron_masses": {"300 K": [1.3, 1.3, 1.3, 1.4], "600 K": [1.6, 1.6, 1.6, 1.7], "900 K": [1.9, 1.9, 1.9, 2.1]}, "seebeck_mass_in_electron_masses": {"300 K": [4.1, 4.1, 4.3, 4.9], "600 K": [4.3, 4.3, 4.3, 4.3], "900 K": [3.9, 3.9, 3.9, 3.8]}, "highest_power_factor_over_relaxation_time_1e10_W_per_m_K2_s": {"300 K": 32, "600 K": 57, "900 K": 65}, "doping_at_that_power_factor_per_cm3": {"300 K": 8e+20, "600 K": 1e+21, "900 K": 1e+21}, "seebeck_coefficient_at_that_power_factor_microvolt_per_K": {"300 K": 140, "600 K": 186, "900 K": 219}, "gap_of_these_bands_eV": 1.01}, "structure": {"cell": {"a": 5.924, "b": 5.91, "c": 5.97, "beta": 111.15}, "sites": [["Ru", "4e", 0.216, 0.0052, 0.2036], ["As", "4e", 0.35, 0.6259, 0.1283], ["S", "4e", 0.1573, 0.126, 0.815]], "relaxed_in": "r²SCAN", "starting_structure": "a calculated one from the Materials Project"}, "ground_state": {"method": "r²SCAN", "program": "dft", "energy_above_hull_meV_per_atom": 0, "magnetic_order": "none"}, "notes_on_the_results": {"notes": ["The undoped crystal's own electrons and holes change the coefficient by 10 μV/K or more up to 10¹⁹ per cm³ at 900 K, and the second set's often at heavier doping and lower temperature too. Those values hang on the gap, and on giving electrons and holes the same relaxation time. r²SCAN usually makes a gap too narrow. HSE06 gives these bands a gap of 1.51 eV.", "The bands have a gap of 1.01 eV, against a gap of 1.02 eV without spin–orbit coupling.", "Within 0.3 eV of their top, the valence bands have maxima at a point near k = (0.46, 0, −0.21) (2 valleys), at the zone-boundary point k = (0, 0.5, 0.5) (one valley, 0.02 eV lower), at the zone-boundary point k = (0, 0.5, 0.5) (one valley, 0.06 eV lower), at a point near k = (0.38, 0.5, −0.53) (2 valleys, 0.07 eV lower) and further off at other points. Here k is in the reciprocal axes of the conventional cell. Valleys with a barrier of under 15 meV between them count as one.", "The undoped values hang on the gap, and the coefficient above all on the assumption that electrons and holes have the same relaxation time. At 600 and 900 K the two sets disagree even in its sign, so the bands alone don't settle it. At 600 K they hold only for a perfect crystal, since a real one's defects can outnumber so few carriers. At 300 K the gap is too wide for the sums to give them.", "The highest power factor is sought among the dopings of 10¹⁷ to 10²¹ per cm³ that give the coefficient the carriers' own sign, and leave the Fermi level within 0.5 eV of the gap. At 600 and 900 K it is still rising at one of those limits.", "The remaining notes are on the crystal's structure and ground state.", "At its size, the gap in r²SCAN is typically 20 to 40% too narrow, by our tests, and can be under half the real one."]}, "run_times": {"this_property": ["r²SCAN+SOC single point with band energies, 4 runs (12 atoms, 48 k-points): from 24 s (bands at 65 k-points) to 45 s (bands at 150 k-points) on 16 vCPUs, summing to 2.2 min.", "BoltzTraP2, band interpolation and Boltzmann transport (12 atoms, 12 bands, 484 irreducible k-points): 8 s on 4 vCPUs (AMD EPYC).", "BoltzTraP2, band interpolation and search for valleys (12 atoms, 12 bands, 484 irreducible k-points): 4 s on 4 vCPUs (AMD EPYC).", "Together these used 37 vCPU-minutes."]}}